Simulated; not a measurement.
{"formula": "SrCl2·6H2O", "space_group": "P321", "property": "relaxed structure and formation energy", "method": {"name": "r²SCAN+rVV10", "program": "dft", "known_error": "On molecular and organic crystals with hydrogen in our tests, none with a Hubbard U, it put 14 formation energies 0.1 eV per atom below their measured enthalpies, and made volumes 5% too small, on average. Its competing phases and elements may have used any of our builds. Put on one zero, their energies agreed within 0.13 meV per atom in nine of ten, but about one magnetic run in fifty ended in another state."}, "notes": ["A learned potential took the relaxation's first steps, and DFT finished it. No distortion of lower symmetry was looked for, except any that an order of spins or orbitals brings, so the crystal may be unstable against one.", "The hull is built from a list of measured and predicted phases of these elements, in the same method. Most of those were relaxed by a learned potential and then loosely by DFT, which in a few left the potential's cell as it was.", "The formation energy leaves out zero-point energy, which matters with so much hydrogen.", "A label such as O1 counts that element's sites, in the structure's order.", "Our list of phases has no other structure of this formula, so none was compared.", "The gap in r²SCAN+rVV10 is typically 20 to 30% too narrow, by our tests."], "structure": {"cell": {"a": 7.886, "c": 4.013}, "sites": [["Sr", "1a", 0, 0, 0], ["O", "3e", 0.3245, 0, 0], ["O", "3f", 0.7768, 0, 0.5], ["H", "6g", 0.0981, 0.4472, 0.0998], ["H", "6g", 0.1129, 0.7576, 0.5185], ["Cl", "2d", "1/3", "2/3", 0.4273]], "relaxed_in": "r²SCAN+rVV10", "before_relaxation": {"source": "a measured one from the Crystallography Open Database", "space_group": "P321", "cell": {"a": 7.96, "c": 4.124}, "sites": [["Sr", "1a", 0, 0, 0], ["O", "3e", 0.3229, 0, 0], ["O", "3f", 0.7781, 0, 0.5], ["H", "6g", 0.0964, 0.4419, 0.0899], ["H", "6g", 0.1103, 0.7585, 0.5113], ["Cl", "2d", "1/3", "2/3", 0.419]]}}, "values": {"formation_energy_eV_per_atom": -1.347, "energy_above_hull_meV_per_atom": 0, "cohesive_energy_eV_per_atom": 3.71, "band_gap_eV": 5.52, "gap_is_direct": true, "least_direct_gap_eV": 5.52, "density_g_per_cm3": 2.05, "volume_Å3_per_atom": 10.29, "magnetic_order": "none", "dimensions_of_bonding": 1, "is_polar": false, "nearest_neighbours_Å": {"O–H": 0.97, "H–Cl": 2.22, "Sr–O": 2.56}, "neighbours": {"Sr": "9 O (3 at 2.56 and 6 at 2.67 Å) [SrO₉ tricapped trigonal prism]", "O1": "2 H at 0.97 Å (107° apart) and 1 Sr at 2.56 Å", "O2": "2 H at 0.98 Å (105° apart) and 2 Sr at 2.67 Å (Sr–O–Sr 97°)", "H1": "1 O at 0.97 Å, facing 1 Cl at 2.23 Å (O–H···Cl 163°)", "H2": "1 O at 0.98 Å, facing 1 Cl at 2.22 Å (O–H···Cl 164°)", "Cl": "6 H (3 at 2.22 and 3 at 2.23 Å)"}, "lowest_mixture_of_other_formulas": [{"formula": "H2O", "space_group": "R-3", "share_of_atoms": 0.571, "formation_energy_eV_per_atom": -1.067, "structure_is_from": "the Materials Project"}, {"formula": "SrCl2·2H2O", "space_group": "C2/c", "share_of_atoms": 0.429, "formation_energy_eV_per_atom": -1.719, "structure_is_from": "the Materials Project"}], "energy_above_that_mixture_meV_per_atom": 0}, "measured": ["Measured at an unlisted temperature: a = 7.960 Å and c = 4.124 Å (Agron and Busing, Acta Crystallographica C, 1986; COD 9007716). The relaxed volume is 4.5% smaller. In the measured cell, the relaxed fractional coordinates put every atom within 0.06 Å of its measured place.", "The measured enthalpy of formation is −1.295 eV per atom, taken here to be of the form with space group P321 (quoted on the web site chemlab.truman.edu).", "The measured refractive index is 1.487, for light polarised along c, by oil immersion, on grains (Swanson et al., NBS Circular 539, 1955).", "The measured refractive index is 1.536, for light polarised in the basal plane, by oil immersion, on grains (Swanson et al., NBS Circular 539, 1955).", "A measured enthalpy of formation is usually for about 298 K, and from the elements in their standard states. It includes zero-point motion and the heat that the compound and its elements take up from 0 K, which a calculated formation energy leaves out.", "Measured: density 1.96 g/cm³ (trigonal).", "Measured: density 1.93 g/cm³.", "Measured: formation enthalpy -2624 kJ/mol for SrCl2H12O6.", "Measured: formation enthalpy -2628.7 kJ/mol for SrCl2(H2O)6 (298.15 K).", "Measured: volume 10.78 Å³/atom (diffraction)."], "notes_on_the_results": {"notes": ["Through its 9 O, Sr shares faces with 2 Sr. That count leaves out Cl.", "The strongest bonds, judged by their lengths, form chains and single Cl atoms, and the shortest contact between those is H–Cl at 2.22 Å. Between atoms other than H it is O–Cl at 3.17 Å.", "The formation energy is relative to fcc Sr (ferromagnetic in r²SCAN+rVV10, unlike the real metal; the moments lower that metal by about 8 meV per Sr atom), O₂ molecules, H₂ molecules and Cl₂ molecules.", "No moments survive from a start with parallel spins.", "The band gap is direct, at Γ."]}, "run_times": {"relaxation_and_ground_state": ["r²SCAN+rVV10 single point (21 atoms, 45 k-points, spin-polarised): 10 s on 4 vCPUs (AMD EPYC).", "r²SCAN+rVV10 relaxation, 2 runs (21 atoms): 8 s (45 k-points, 10 steps) and 9 s (243 k-points, 2 steps) on 16 vCPUs (AMD EPYC).", "r²SCAN+rVV10 single point with band energies (21 atoms, 45 k-points, bands at 54 k-points): 7 s on 16 vCPUs (AMD EPYC).", "r²SCAN+rVV10 single point with band energies (21 atoms, 45 k-points, bands at 3 k-points): 9 s on 4 vCPUs (AMD EPYC).", "Together these used 7.7 vCPU-minutes."]}}